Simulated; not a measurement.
{"material": "ZrO2 with Al on 6.25% of the cation sites and Ta on 6.25% of the cation sites, as a (001) film at 0% biaxial strain", "series": ["Fluorite oxides with 2 Al on cation sites and 2 Ta on cation sites, in a cell of 32 formula units, as a (001) film at 0% strain: the host changes", "ZrO2 with 2 X on cation sites and 2 Ta on cation sites, in a cell of 32 formula units, as a (001) film at 0% strain: the element X changes", "ZrO2 with 2 Al on cation sites and 2 Ta on cation sites, in a cell of 32 formula units, as a (001) film: the strain changes"], "method": "Plane-wave PAW DFT in our DFT code, with static nuclei, in a neutral periodic cell of 32 formula units, Zr28Al2Ta2O64. Structures were searched with the learned potential PET-MAD, which also proposed the steps, and relaxed on r²SCAN+rVV10's forces at the k-point (¼, ¼, ¼). Values in r²SCAN, PBEsol and LDA are each relaxed again in that functional, on its own lattice, and HSE06's are single points on the r²SCAN+rVV10 structures. Energies, gaps and charges are taken on four k-points that include Γ, after a search for lower electronic states, which also tries spin in the main method, and in the others if the gap is narrow. A gap is between the last filled and the first empty level there, a defect's included. The smooth cutoff is centred at 570 eV, or 510 eV in HSE06. The film is a bulk cell with no surfaces, whose plane is held at this strain from the same composition's stress-free polar phase (positive is tensile). It can stretch and shear out of that plane. The polar phase's long axis is a, its polar and spacer layers alternate along b, and its polar axis is c. Space groups are those of the pure oxides. Each phase was tested for a plateau by relaxing its atoms further, towards 0.001 eV/Å, and then its cell if they moved, and any fall of over 0.5 meV per formula unit was kept. The cations are in one fixed quasi-random arrangement. Coordinations are Hoppe's effective ones, with their weighted bond lengths. The search for the tetragonal phase leans against forms in which Hf and Zr lose their eighth bond, and of two searches for a sevenfold phase, one that keeps it whole is preferred to one that half collapses. Each rival phase is clamped to the same plane, in the lowest of the orientations that fit it best. The polar phase has the film's named orientation, and is listed again in its own lowest one, which is the fair match for its rivals. Lattices are in the first one's axes. The orientations that are tried follow the pure phase's shape and symmetry, so with dopants or vacancies an untried one can lie lower. The other methods keep the main one's orientations, which needn't be their lowest, as the functionals differ in how far they favour a denser one. A phase that wasn't found may last in an orientation that fits less well. Two cells' levels are lined up by the mean electrostatic potential at their O atoms. There is no vibrational, surface or interface energy.", "known_errors": ["The checks against measurements give mean differences, for r²SCAN+rVV10 unless another method is named. Our marks were set beforehand. A value's is in brackets, and changes between compositions or stresses have to be within 50% of their size, with 80% going the right way.", "The polar phase's lattice constants, against measured ones of HfO2 with Ce, Y or Zr and of ZrO2: 0.6% off on 16 values (mark 1%). This met our marks.", "The HSE06 gap, against a film of Hf0.5Zr0.5O2: 6% too high on 1 value (mark 10%). This met our marks.", "The tetragonal phase's energy over the monoclinic's at 0 K, against the heats of that change in hot HfO2 and ZrO2: 28% too high on 2 values (mark 30%); the change is 98% off. This missed our marks.", "Whether the dopants with which one lab found a high remanent polarisation (Y, La, Sr, Ba, Nd, Sm and Er) favour polar over monoclinic HfO2, at 6.25%, more than those with a low one (Al, Ga, In, Mg, Co and Ni): 42 of 42 pairs go the right way. This met our marks. The order within either group wasn't tested.", "Which way HfO2's phases move with more Y, Sr, Ba, Mg or Ce, against experiment: 5 of 6 go the right way. This met our marks. The wrong one is Mg's.", "Other dopants weren't checked, nor the effects of vacancies or strain.", "VASP's r²SCAN+rVV10 differs by 6% on 23 energies (of 36 meV per formula unit on average).", "In undoped crystals, on 33 energies (of 47 meV per formula unit on average), the differences from the RPA are 6% for r²SCAN+rVV10, 33% for r²SCAN, 13% for PBEsol, 35% for LDA and 50% for HSE06.", "A doped cell's stress-free phases are searched twice, the second time harder. So a lower form may remain.", "Another quasi-random arrangement of the dopants changed 84 energies between phases by 24% on average, and 28 meV per formula unit at most."], "energy_over_the_polar_phase_meV_per_formula_unit": {"monoclinic (P2₁/c)": {"r²SCAN+rVV10": -18.7, "r²SCAN": -27.9, "PBEsol": -37.1, "LDA": -28.8, "HSE06": -38.4, "methods_agree_on_the_sign": "yes"}, "antipolar orthorhombic (Pbca)": {"r²SCAN+rVV10": 14.8, "r²SCAN": 23.5, "PBEsol": 13.5, "LDA": 8.0, "HSE06": 26.6, "methods_agree_on_the_sign": "yes"}, "tetragonal (P4₂/nmc)": {"r²SCAN+rVV10": 3.7, "r²SCAN": 2.4, "PBEsol": 8.8, "LDA": 2.8, "HSE06": 3.2, "methods_agree_on_the_sign": "yes"}, "best-oriented polar": {"r²SCAN+rVV10": 0.0, "r²SCAN": 0.0, "PBEsol": 0.0, "LDA": 0.0, "HSE06": 0.0, "methods_agree_on_the_sign": "too close to tell"}}, "lowest_of_these": {"r²SCAN+rVV10": "monoclinic", "r²SCAN": "monoclinic", "PBEsol": "monoclinic", "LDA": "monoclinic", "HSE06": "monoclinic"}, "changes": {"from": "ZrO2 with Al on 6.25% of the cation sites and Ta on 6.25% of the cation sites, stress-free", "the monoclinic (P2₁/c) phase's energy over that of the polar phase in the film's named orientation, in meV per formula unit": {"r²SCAN+rVV10": 16.0, "r²SCAN": 21.6, "PBEsol": 14.8, "LDA": 11.6, "HSE06": 24.3, "methods_agree_on_the_sign": "yes"}, "the antipolar orthorhombic (Pbca) phase's energy over that of the polar phase in the film's named orientation, in meV per formula unit": {"r²SCAN+rVV10": 7.3, "r²SCAN": 9.1, "PBEsol": 6.1, "LDA": 4.8, "HSE06": 8.8, "methods_agree_on_the_sign": "yes"}, "the tetragonal (P4₂/nmc) phase's energy over that of the polar phase in the film's named orientation, in meV per formula unit": {"r²SCAN+rVV10": 4.6, "r²SCAN": 4.6, "PBEsol": 3.6, "LDA": 6.3, "HSE06": 3.7, "methods_agree_on_the_sign": "yes"}, "the polar phase's gap, in eV": {"r²SCAN+rVV10": -0.02, "r²SCAN": -0.02, "PBEsol": -0.02, "LDA": 0.0, "HSE06": -0.02, "methods_agree_on_the_sign": "too close to tell"}, "the polar phase's last filled and first empty levels, in eV": {"HSE06": [-0.01, -0.03]}}, "phases": {"polar orthorhombic (Pca2₁)": {"search": "PET-MAD relaxed 17 starts, of which 17 kept this phase, and r²SCAN+rVV10 refined 1.", "r²SCAN+rVV10": {"a_b_c_A": [5.273, 5.019, 5.057], "angles_deg": [90.7, 89.0, 90.0], "volume_per_cation_site_A3": 33.45, "by_element": {"Al": {"coordination": 5.7, "bond_A": 1.96, "bader_charge_e": 2.6}, "Zr": {"coordination": 6.6, "bond_A": 2.137, "bader_charge_e": 2.69}, "Ta": {"coordination": 6.5, "bond_A": 2.036, "bader_charge_e": 3.04}, "O": {"coordination": 3.3, "bond_A": 2.115, "bader_charge_e": -1.35}}, "mean_anion_shifts_from_fluorite_A": {"tetragonal_along_a": 0.379, "polar_along_c": 0.249, "antipolar_along_c": 0.272}, "mean_stress_in_the_plane_GPa": 0.0, "rms_shift_from_the_pure_phase_A": 0.12}, "r²SCAN": {"a_b_c_A": [5.295, 5.03, 5.071], "angles_deg": [90.7, 88.9, 90.0]}, "PBEsol": {"a_b_c_A": [5.257, 5.012, 5.046], "angles_deg": [90.8, 89.0, 90.0]}, "LDA": {"a_b_c_A": [5.208, 4.977, 5.006], "angles_deg": [90.8, 89.1, 90.0]}, "gap_eV": {"r²SCAN+rVV10": 4.15, "r²SCAN": 4.16, "PBEsol": 3.66, "LDA": 3.67, "HSE06": 5.28}}, "monoclinic (P2₁/c)": {"search": "PET-MAD relaxed 22 starts, of which 22 kept this phase, and r²SCAN+rVV10 refined 2.", "r²SCAN+rVV10": {"a_b_c_A": [5.273, 5.019, 5.25], "angles_deg": [98.3, 89.6, 90.0], "volume_per_cation_site_A3": 34.37, "by_element": {"Al": {"coordination": 5.3, "bond_A": 1.948, "bader_charge_e": 2.6}, "Zr": {"coordination": 6.6, "bond_A": 2.138, "bader_charge_e": 2.68}, "Ta": {"coordination": 6.6, "bond_A": 2.042, "bader_charge_e": 3.04}, "O": {"coordination": 3.3, "bond_A": 2.119, "bader_charge_e": -1.35}}, "mean_stress_in_the_plane_GPa": 1.2}, "r²SCAN": {"a_b_c_A": [5.295, 5.03, 5.281], "angles_deg": [98.5, 89.6, 90.0]}, "PBEsol": {"a_b_c_A": [5.257, 5.012, 5.26], "angles_deg": [98.7, 89.7, 90.0]}, "LDA": {"a_b_c_A": [5.208, 4.977, 5.205], "angles_deg": [98.6, 89.7, 90.0]}, "gap_eV": {"r²SCAN+rVV10": 4.01, "r²SCAN": 4.01, "PBEsol": 3.47, "LDA": 3.48, "HSE06": 5.1}, "last_filled_and_first_empty_levels'_shifts_from_the_polar_phase_eV": {"HSE06": [-0.05, -0.23]}}, "antipolar orthorhombic (Pbca)": {"search": "PET-MAD relaxed 18 starts, of which 18 kept this phase, and r²SCAN+rVV10 refined 3.", "r²SCAN+rVV10": {"a_b_c_A": [5.273, 5.019, 4.988], "volume_per_cation_site_A3": 33.0, "by_element": {"Al": {"coordination": 5.4, "bond_A": 1.977, "bader_charge_e": 2.6}, "Zr": {"coordination": 6.8, "bond_A": 2.146, "bader_charge_e": 2.69}, "Ta": {"coordination": 6.7, "bond_A": 2.046, "bader_charge_e": 3.04}, "O": {"coordination": 3.4, "bond_A": 2.125, "bader_charge_e": -1.35}}, "mean_stress_in_the_plane_GPa": 0.4}, "r²SCAN": {"a_b_c_A": [5.295, 5.03, 4.998]}, "PBEsol": {"a_b_c_A": [5.257, 5.012, 4.981]}, "LDA": {"a_b_c_A": [5.208, 4.977, 4.948]}, "gap_eV": {"r²SCAN+rVV10": 4.05, "r²SCAN": 4.05, "PBEsol": 3.56, "LDA": 3.56, "HSE06": 5.18}, "last_filled_and_first_empty_levels'_shifts_from_the_polar_phase_eV": {"HSE06": [-0.04, -0.15]}}, "tetragonal (P4₂/nmc)": {"search": "PET-MAD relaxed 25 starts, of which 25 kept this phase, and r²SCAN+rVV10 refined 4.", "r²SCAN+rVV10": {"a_b_c_A": [5.273, 5.019, 5.067], "angles_deg": [90.4, 87.8, 90.0], "volume_per_cation_site_A3": 33.5, "by_element": {"Al": {"coordination": 4.0, "bond_A": 1.808, "bader_charge_e": 2.59}, "Zr": {"coordination": 6.3, "bond_A": 2.131, "bader_charge_e": 2.69}, "Ta": {"coordination": 6.0, "bond_A": 2.006, "bader_charge_e": 3.04}, "O": {"coordination": 3.0, "bond_A": 2.094, "bader_charge_e": -1.35}}, "mean_stress_in_the_plane_GPa": -0.7, "rms_shift_from_the_pure_phase_A": 0.22, "share_of_Hf_and_Zr_with_eight_bonds_of_those_that_vacancies_allow": 0.75}, "r²SCAN": {"a_b_c_A": [5.295, 5.03, 5.081], "angles_deg": [90.4, 87.4, 90.0]}, "PBEsol": {"a_b_c_A": [5.257, 5.012, 5.058], "angles_deg": [90.4, 87.5, 90.0]}, "LDA": {"a_b_c_A": [5.208, 4.977, 5.014], "angles_deg": [89.8, 87.8, 90.0]}, "gap_eV": {"r²SCAN+rVV10": 4.35, "r²SCAN": 4.38, "PBEsol": 3.84, "LDA": 3.76, "HSE06": 5.49}, "last_filled_and_first_empty_levels'_shifts_from_the_polar_phase_eV": {"HSE06": [-0.13, 0.08]}}, "best-oriented polar": {"search": "PET-MAD relaxed 18 starts, of which 18 kept this phase, and r²SCAN+rVV10 refined 2.", "r²SCAN+rVV10": {"a_b_c_A": [5.273, 5.019, 5.057], "angles_deg": [90.7, 89.0, 90.0], "volume_per_cation_site_A3": 33.45, "by_element": {"Al": {"coordination": 5.7, "bond_A": 1.96, "bader_charge_e": 2.6}, "Zr": {"coordination": 6.6, "bond_A": 2.137, "bader_charge_e": 2.69}, "Ta": {"coordination": 6.5, "bond_A": 2.036, "bader_charge_e": 3.04}, "O": {"coordination": 3.3, "bond_A": 2.115, "bader_charge_e": -1.35}}, "mean_stress_in_the_plane_GPa": 0.0}, "r²SCAN": {"a_b_c_A": [5.295, 5.03, 5.071], "angles_deg": [90.7, 88.9, 90.0]}, "PBEsol": {"a_b_c_A": [5.257, 5.012, 5.046], "angles_deg": [90.8, 89.1, 90.0]}, "LDA": {"a_b_c_A": [5.208, 4.977, 5.006], "angles_deg": [90.8, 89.1, 90.0]}, "gap_eV": {"r²SCAN+rVV10": 4.15, "r²SCAN": 4.16, "PBEsol": 3.66, "LDA": 3.67, "HSE06": 5.28}, "last_filled_and_first_empty_levels'_shifts_from_the_polar_phase_eV": {"HSE06": [0.0, 0.0]}}, "non-polar orthorhombic (Pbcn)": {"not_found": "It wasn't found without stress, so it wasn't tried as a film."}}, "r²SCAN+rVV10_structure_of_the_polar_phase": {"cell_A": [[10.545, 0.0, 0.0], [0.0, 10.038, 0.0], [0.17, -0.131, 10.111]], "fractional_positions": {"Al": "0.0316 0.9968 0.0144; 0.5350 0.4942 0.5137", "Zr": "0.0179 0.0112 0.4950; 0.9843 0.2349 0.2402; 0.9845 0.2354 0.7523; 0.0133 0.5099 0.9994; 0.0083 0.5052 0.5014; 0.9837 0.7456 0.2518; 0.9849 0.7498 0.7559; 0.2379 0.0105 0.2465; 0.2300 0.0073 0.7532; 0.2606 0.2429 0.0002; 0.2677 0.2498 0.5002; 0.2324 0.5066 0.7448; 0.2674 0.7438 0.9934; 0.2608 0.7421 0.4996; 0.5084 0.0047 0.0046; 0.5136 0.0087 0.4960; 0.4880 0.2517 0.2579; 0.4842 0.2416 0.7497; 0.5161 0.5100 0.9940; 0.4840 0.7357 0.2515; 0.7352 0.0104 0.2432; 0.7318 0.0098 0.7525; 0.7619 0.2426 0.9999; 0.7664 0.2415 0.4980; 0.7296 0.5092 0.2528; 0.7372 0.5086 0.7476; 0.7691 0.7517 0.0022; 0.7611 0.7446 0.5031", "Ta": "0.2289 0.5112 0.2477; 0.4843 0.7318 0.7372", "O": "0.1368 0.1386 0.1229; 0.1170 0.1471 0.3730; 0.1371 0.1432 0.6260; 0.0994 0.1289 0.8807; 0.0708 0.4101 0.1780; 0.1852 0.4138 0.4184; 0.0691 0.4042 0.6726; 0.1808 0.4072 0.9229; 0.1416 0.6407 0.1284; 0.1034 0.6369 0.3734; 0.1362 0.6401 0.6243; 0.1146 0.6441 0.8761; 0.0689 0.9083 0.1743; 0.1830 0.9059 0.4195; 0.0732 0.9044 0.6686; 0.1792 0.9076 0.9316; 0.3862 0.1190 0.1293; 0.3662 0.1127 0.3780; 0.3847 0.1006 0.6283; 0.3559 0.1073 0.8788; 0.3131 0.3529 0.1848; 0.4367 0.3576 0.4355; 0.3168 0.3382 0.6808; 0.4295 0.3436 0.9293; 0.3809 0.6014 0.1192; 0.3390 0.6205 0.3557; 0.4004 0.6030 0.6073; 0.3680 0.6075 0.8617; 0.3258 0.8491 0.1628; 0.4287 0.8433 0.4261; 0.3202 0.8284 0.6851; 0.4356 0.8382 0.9121; 0.6352 0.1434 0.1257; 0.6157 0.1443 0.3749; 0.6339 0.1375 0.6255; 0.6015 0.1400 0.8778; 0.5686 0.4085 0.1702; 0.6801 0.4072 0.4320; 0.5686 0.4068 0.6751; 0.6826 0.4112 0.9232; 0.6348 0.6455 0.1235; 0.5951 0.6269 0.3801; 0.6328 0.6384 0.6243; 0.6089 0.6509 0.8666; 0.5664 0.9080 0.1802; 0.6810 0.9072 0.4254; 0.5637 0.8912 0.6748; 0.6812 0.9136 0.9331; 0.8942 0.0984 0.1067; 0.8668 0.1050 0.3668; 0.8860 0.1038 0.6194; 0.8451 0.1260 0.8600; 0.8177 0.3379 0.1807; 0.9329 0.3395 0.4225; 0.8211 0.3441 0.6716; 0.9314 0.3468 0.9277; 0.8866 0.6068 0.1283; 0.8550 0.6088 0.3785; 0.8859 0.6101 0.6287; 0.8634 0.6139 0.8781; 0.8161 0.8386 0.1834; 0.9315 0.8422 0.4309; 0.8157 0.8410 0.6825; 0.9359 0.8599 0.9325"}}, "run_times": ["one phase's search with PET-MAD, and its r²SCAN+rVV10 relaxations in our DFT code, 10 runs (96 atoms): 226 to 1,934 s each on 8 vCPUs (AMD EPYC, Intel Xeon).", "tighter r²SCAN+rVV10 relaxations of the phases in our DFT code, 6 runs (96 atoms): 56 to 111 s each on 8 vCPUs (AMD EPYC 9755, Intel Xeon).", "one phase's r²SCAN+rVV10 relaxations in our DFT code as a clamped film, with starts and steps from PET-MAD, 5 runs (96 atoms): 213 to 406 s each on 8 vCPUs (AMD EPYC 9755, Intel Xeon).", "r²SCAN+rVV10 single points in our DFT code, with a search for lower electronic states and Bader charges (96 atoms): 1,579 s on 8 vCPUs (AMD EPYC 9755).", "the phases, bands and saddle relaxed again in r²SCAN, in our DFT code, with steps from PET-MAD (96 atoms): 5,433 s on 8 vCPUs (AMD EPYC 9755).", "tighter r²SCAN relaxations of the phases in our DFT code (96 atoms): 267 s on 8 vCPUs (AMD EPYC 9755).", "r²SCAN single points in our DFT code, with a search for lower electronic states (96 atoms): 734 s on 8 vCPUs (AMD EPYC 9755).", "the phases, bands and saddle relaxed again in PBEsol, in our DFT code, with steps from PET-MAD (96 atoms): 1,402 s on 8 vCPUs (AMD EPYC 9755).", "tighter PBEsol relaxations of the phases in our DFT code (96 atoms): 191 s on 8 vCPUs (AMD EPYC 9755).", "PBEsol single points in our DFT code, with a search for lower electronic states (96 atoms): 221 s on 8 vCPUs (AMD EPYC 9755).", "the phases, bands and saddle relaxed again in LDA, in our DFT code, with steps from PET-MAD (96 atoms): 1,626 s on 8 vCPUs (AMD EPYC 9755).", "tighter LDA relaxations of the phases in our DFT code (96 atoms): 175 s on 8 vCPUs (AMD EPYC 9755).", "LDA single points in our DFT code, with a search for lower electronic states (96 atoms): 150 s on 8 vCPUs (AMD EPYC 9755).", "HSE06 single points in our DFT code, with a search for lower electronic states, 2 runs (96 atoms): 62 to 113 s each on one H100."]}